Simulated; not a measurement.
{"formula": "GeS2", "space_group": "I-42d", "property": "point defect", "of": {"defect": "S on Ge's site"}, "method": {"name": "HSE06 supercell at one k-point, with the atoms held where r²SCAN left them after a search in PBEsol, and corrected for its size", "program": "VASP 6.6.1, with our DFT code for the band gap and the permittivities, and pydefect 0.10.1 for the correction", "known_error": "This sort of defect wasn't checked systematically, but donors' levels deeper than 0.1 eV were 0.3 eV from measured ones on average, and anion vacancies' 0.5 eV."}, "notes": ["Charges from +2 to −2 were calculated, in a supercell of 48 atoms whose images lie 11.4 Å apart. There, at one mean-value k-point, away from Γ, VASP relaxed 13 defect structures with PBEsol, and then, with r²SCAN, the best at each charge that the defect held. A relaxation stops, often at its first step in the second functional, once it is predicted to gain under 4 meV more in the first or 8 meV in the second, and that gain is counted. One that runs out of steps may have up to 50 meV left. The size correction (after Kumagai and Oba) uses a static permittivity of 7.5 to 9.0 by axis.", "Only the nearest neighbours are listed, so longer bonds may be left out.", "The remaining notes are on the crystal's structure and ground state.", "The measured crystal that matches it was made under high pressure, and may be only metastable at normal pressure.", "A real form can lie above another if it is made at high pressure or temperature. DFT can also misrank two forms, as r²SCAN puts rutile above anatase, and hcp Co above bcc.", "The gap in r²SCAN is typically 20 to 30% too narrow, by our tests."], "caution": "Some of these results are doubtful; see the notes after them.", "structure": {"cell": {"a": 5.676, "c": 9.018}, "sites": [["Ge", "4a", 0, 0, 0], ["S", "8d", 0.2283, 0.25, 0.125]], "relaxed_in": "r²SCAN", "starting_structure": "a measured one from the Crystallography Open Database"}, "values": {"host_band_gap_eV": 3.7, "stable_charges": [2, 1, 0, -1, -2], "transition_levels": [{"charges": "+2/+1", "above_valence_band_eV": 0.66, "below_conduction_band_eV": 3.04}, {"charges": "+1/0", "above_valence_band_eV": 1.18, "below_conduction_band_eV": 2.52}, {"charges": "0/-1", "above_valence_band_eV": 2.25, "below_conduction_band_eV": 1.45}, {"charges": "-1/-2", "above_valence_band_eV": 2.35, "below_conduction_band_eV": 1.35}]}, "ground_state": {"method": "r²SCAN", "program": "our DFT code", "energy_above_hull_meV_per_atom": 7, "magnetic_order": "none"}, "notes_on_the_results": {"notes": ["VASP then ran HSE06 on five of the defect's structures and on the perfect cell, with the atoms held. Those are the states that were stable in r²SCAN or might become so, and the hybrid hasn't tested any other charge. The valence-band top is the perfect cell's highest level, moved by r²SCAN's step from its k-point to the true top, and the gap of 3.7 eV is HSE06's by our DFT code.", "As the Fermi level rises through the gap, the defect's charge goes from +2 to +1, then 0, then −1, then −2. (+2/+1) lies 0.66 eV above the valence-band top and 3.04 eV below the conduction-band bottom. (+1/0) lies 1.18 eV above the valence-band top and 2.52 eV below the conduction-band bottom. (0/−1) lies 2.25 eV above the valence-band top and 1.45 eV below the conduction-band bottom. (−1/−2) lies 2.35 eV above the valence-band top and 1.35 eV below the conduction-band bottom.", "Counting from the valence-band top, the study from r²SCAN's energies, in the same gap, has (+2/+1) at 0.53 eV; (+1/0) at 1.08 eV; (0/−1) at 2.16 eV; (−1/−2) at 2.45 eV.", "At a charge of +2, it has 4 S at 2.04 Å, where Ge had 4 S at 2.23 Å. At a charge of +1, with one unpaired electron and 63% of the atoms' spin on one S, it has 3 S at 2.06 to 2.10 Å, where Ge had 4 S at 2.23 Å (of which 1 S is now 2.59 Å away). At a charge of 0, it has 4 S at 2.09 to 2.54 Å, where Ge had 4 S at 2.23 Å, and lies 0.4 Å off the site. At a charge of −1, with one unpaired electron and 86% of the atoms' spin on two S, it has 2 S at 2.09 to 2.23 Å, where Ge had 4 S at 2.23 Å (of which 2 S are now 2.56 to 2.75 Å away), and lies 0.6 Å off the site. At a charge of −2, it has 2 S at 2.03 to 2.10 Å, where Ge had 4 S at 2.23 Å (of which 2 S are now 2.88 to 3.46 Å away), and lies 1.3 Å off the site.", "The charge −1 is stable by only 0.05 eV, which is within this method's error, so it may not be stable at all. HSE06 often makes so wide a gap too narrow, by a few tenths of an eV or, in the widest, by over 2 eV, so levels may lie further from one edge or both than is given, and one just inside the true gap may be missed.", "The remaining notes are on the crystal's structure and ground state.", "Its volume ends 6% larger than in the measured structure from which it began, which is beyond the usual error.", "The crystal lies 7 meV per atom above another structure of this formula, a measured one (COD 2106673) in space group P2_1/c, whose strongest bonds, judged by their lengths, form layers."]}, "run_times": {"this_property": ["Our DFT code, r²SCAN single point (6 atoms, 75 k-points): 5 s on 4 vCPUs (AMD EPYC).", "Our DFT code, HSE06 single point with band energies (6 atoms, 75 k-points, bands at 7 k-points): 40 s on 16 vCPUs (AMD EPYC).", "Our DFT code, r²SCAN single point with band energies (6 atoms, 5×5×5 k-mesh, bands at 4 k-points): 6 s on 4 vCPUs (AMD EPYC).", "Our DFT code, r²SCAN DFPT Γ-point phonons, permittivity and Born charges with their ground state (6 atoms, 75 k-points, further k-points of its own for the field's response): 14 s on 16 vCPUs (AMD EPYC).", "pydefect, finite-size charge corrections, 18 runs: 1 to 3 s each on 4 vCPUs (AMD EPYC), summing to 36 s.", "Its runs, timed or not, include those on the perfect crystal, and the semilocal search for the defect's structures."]}}